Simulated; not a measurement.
{"formula": "Ba2PdPt3Al4", "space_group": "P-4m2", "property": "Bader charges", "method": {"name": "r²SCAN, with Bader's analysis of the density", "program": "our DFT code", "known_error": "In our tests on over 100 crystals, our DFT code's and VASP's mean charges of an element differed by 0.01 e in the median, and by about 0.3 e at most, in perchlorates, where our DFT code's match a calculation with all the electrons."}, "notes": ["Sites are numbered by element in the order of the structure's list, and are given only where an element's atoms differ by 0.05 e or more.", "A Bader charge is not an oxidation state: in a salt it's usually smaller, and in an alloy it also counts how the atoms share the space.", "Our own script averages the atoms' charges, and gives any maximum of the density on a bond between two like atoms of a non-metal or metalloid to those atoms.", "Electrons between the atoms, as in an electride, count as an atom's unless the density has a maximum there.", "The values leave out spin–orbit coupling."], "structure": {"cell": {"a": 4.498, "c": 10.407}, "sites": [["Ba", "2g", 0, 0.5, 0.2447], ["Pd", "1a", 0, 0, 0], ["Pt", "1b", 0.5, 0.5, 0], ["Pt", "2g", 0, 0.5, 0.6248], ["Al", "1c", 0.5, 0.5, 0.5], ["Al", "1d", 0, 0, 0.5], ["Al", "2g", 0, 0.5, 0.8864]], "relaxed_in": "r²SCAN", "starting_structure": "a calculated one from the Alexandria database"}, "values": {"mean_charges_e": {"Ba": 1.25, "Pd": -1.39, "Pt": -2.55, "Al": 1.63}, "charges_of_unlike_sites_e": {"Pt1": -2.12, "Pt2": -2.76, "Al1": 1.66, "Al2": 1.66, "Al3": 1.61}, "mean_basin_volumes_Å3": {"Ba": 24.0, "Pd": 24.8, "Pt": 33.7, "Al": 9.2}}, "ground_state": {"method": "r²SCAN", "program": "our DFT code", "energy_above_hull_meV_per_atom": 60, "magnetic_order": "none"}, "run_times": {"this_property": ["Our DFT code, r²SCAN single point with Bader charges (10 atoms, 432 k-points): 68 s on 4 vCPUs (AMD EPYC)."]}}